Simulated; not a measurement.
{"fragment": "MoCl5", "formula": "MoCl5", "covered_by": "Si*, 12 in the cell, or 10.7 a nm²", "face": "Mo(110)", "about": "Part of a network of reactions for the thermal atomic layer deposition of Mo on itself. The slab was cut from the crystal at rev-vdW-DF2's lattice (a = 3.149 Å), and is 6.7 Å thick, with its lowest 50% of atoms held. In rev-vdW-DF2's tests of this slab with Cl, CO and an adatom, a finer k-mesh than the energies' moved an energy of adsorption by up to 0.03 eV (1.5%), a wider cell (where the site was the same) by 0.02 eV (0.8%), and more held layers by 0.02 eV (0.9%), where the percentages are of those energies' mean size. ", "method": "Plane-wave PAW DFT in our DFT code. rev-vdW-DF2 made the structures and vibrations, from starts that learned potentials proposed, and r²SCAN+rVV10, optB88-vdW and RPBE are single points on those structures. optB88-vdW is close kin to rev-vdW-DF2, so their agreement shows little. RPBE has no dispersion, so it binds large fragments too weakly, to the slab and to each other. A star marks what is adsorbed. Energies are electronic, with no zero-point energy unless they say so. PET-MAD ran with D3 dispersion. The slab is Mo64, with its lowest 32 atoms held, in a cell of 1.12 nm² by 27.5 Å, with a dipole correction. Its k-mesh is 2×2 shifted for structures and 3×3 for energies, which are extrapolated from a Gaussian smearing of 0.2 eV. Each energy had a search for lower electronic states. rev-vdW-DF2's also tested for a magnet, and the other methods have spin only where it found one. In a bond or a structure the slab's atoms are marked (s) and the layer's (l), and z is from the slab's highest atom under the layer alone. Atoms count as bonded within 1.22 times the sum of their covalent radii plus 0.1 Å, and hollows of different stacking aren't told apart. Wavenumbers are with the slab held still, so by the reduced mass the stretch of a bond to one of its atoms is too low, by up to about half where that atom is much the lighter. The layer is held still too, so the stretch of a heavy atom's bond to one of its light atoms can be several times too low. The layer serves as the surface. Its atoms stay near their places in the lowest arrangement found in which all touch the slab, and none of the slab's moves by over about 1.8 Å. Each energy is taken against that layer alone. Whatever the equation names is added to the whole layer. Whether such a layer would form, or last at a process's temperature, isn't tested here.", "the_layer_alone_in_rev-vdW-DF2": {"copies_by_their_bonds": {"Si to 4 Mo": 8, "Si to 3 Mo": 4}, "contacts_of_bonding_length_between_copies": {"Si–Si": 12}}, "known_errors": ["Against 9 binding energies of H, O and small molecules on Ru, Rh and Ir, derived from measurements, the mean absolute error was 0.33 eV (29% of the mean size) in rev-vdW-DF2, 0.49 (43%) in r²SCAN+rVV10, 0.33 (29%) in optB88-vdW and 0.29 (25%) in RPBE. In rev-vdW-DF2, all of them were too strong. RPBE's error is mostly that of NH₃ and two alkanes, which it binds too weakly or not at all. In rev-vdW-DF2, 7 differences between them of over 0.2 eV (0.61 on average) were 25% off, and 100% had the right sign. So rev-vdW-DF2 missed our pass mark (0.2 eV and 25%, with differences under 50% off and 85% right in sign). Trends between faces are barely tested. No measured case had a halogen, a precursor or a large ligand, or was on Mo or a compound.", "In all 26 whole reactions that were checked against tabulated enthalpies (of metal halides, carbonyls and RuO₄), all four methods put the way from the gaseous precursor to the film too far uphill, by a mean 1.6 to 1.9 eV a molecule (47% to 57% of the mean size). Their spread doesn't show this error, and how it's shared among the steps is unknown.", "That check is of clean faces. Among spectators only two values were checked, water's binding among O on Ru and CO's barrier to burning among O on Rh (with 0.44 of a layer, against the measured 0.5), and the mean absolute error was 0.18 eV (20% of the mean size) in rev-vdW-DF2, 0.33 (37%) in r²SCAN+rVV10, 0.18 (21%) in optB88-vdW and 0.27 (30%) in RPBE. These are too few for a pass.", "A lower arrangement may exist. A fragment that is no step's reactant has seldom had such a start.", "Of 161 random states and tops on covered faces, a search twice as long from another seed found one lower by over 0.1 eV for 29 (18%), by 1.12 eV at most, and only a higher one for 25. It found one for 1 of the 2 that had none.", "In 14 random cases with no spin in the narrower cells, VASP's r²SCAN+rVV10 gave the saddles' heights over their two ends within 0.008 eV of this program's on average (1.0% of their mean size), and 0.04 eV at worst."], "search": "The learned potential PET-MAD relaxed 112 starts, and then 96 changes to the lowest. The starts brought the free molecule down onto the layer, and as that could bond its centre to the surface, 72 more were docked. Another learned potential relaxed the lowest again, with more starts. DFT relaxed 5 of the proposed structures.", "reaction": "MoCl5(g) → MoCl5*", "its_energy_eV": {"covered": {"rev-vdW-DF2": -2.59, "r²SCAN+rVV10": -3.56, "optB88-vdW": -2.57, "RPBE": -1.26, "range": "2.30 eV, 92% of their mean size (0.99 eV without RPBE)", "signs": "agree"}, "clean": {"rev-vdW-DF2": -6.33, "r²SCAN+rVV10": -6.95, "optB88-vdW": -6.17, "RPBE": -4.09}}, "rise_from_the_clean_face_eV": {"rev-vdW-DF2": 3.74, "r²SCAN+rVV10": 3.39, "optB88-vdW": 3.6, "RPBE": 2.83, "range": "0.91 eV, 27% of their mean size (0.35 eV without RPBE)", "signs": "agree"}, "in_rev-vdW-DF2": {"bonded": "Mo to 1 Si; Cl to 1 Si (×4)", "bonded_on_the_clean_face": "Mo to 4 Mo; Cl to 3 Mo (×4)", "bonds_to_the_slab_Å": {"Mo1–Si(l)": [2.48], "Cl2–Si(l)": [2.21], "Cl3–Si(l)": [2.21], "Cl4–Si(l)": [2.31], "Cl5–Si(l)": [2.31]}, "own_bonds_Å": {"Mo1–Cl2": 2.54, "Mo1–Cl3": 2.54, "Mo1–Cl4": 2.45, "Mo1–Cl5": 2.45, "Mo1–Cl6": 2.35}, "bader_charge_e": -1.7, "bader_charges_e": {"Mo1": 1.35, "Cl2": -0.66, "Cl3": -0.65, "Cl4": -0.6, "Cl5": -0.6, "Cl6": -0.53}, "work_function_eV": {"the_layer_alone": 5.19, "with_it": 5.59}, "moment_of_the_cell_μB": 2.95, "structure_Å": "Mo1 0.00 0.00 4.24; Cl2 -0.51 2.47 3.97; Cl3 -2.50 -0.34 3.97; Cl4 0.46 -2.40 4.07; Cl5 2.41 0.37 4.07; Cl6 -0.21 0.15 6.58; Si(l) 0.04 -0.03 1.77; Si(l) -0.66 2.58 1.76; Si(l) -2.65 -0.23 1.76; Si(l) 1.04 -2.77 1.86; Si(l) 2.96 -0.06 1.86"}, "doubts": ["Some of these results are doubtful; see the notes after them."], "notes_on_the_results": {"doubts": ["In rev-vdW-DF2 1 of 5 starts of MoCl5* didn't stay as they were. The lowest of those became MoCl4* + Cl*, 0.31 eV below the given state, which may be short-lived.", "On PET-MAD 31 of 112 starts of MoCl5* broke up, so it may split as it lands. Its state is only the lowest that stayed whole.", "In rev-vdW-DF2 2 of 4 starts of MoCl5* on the clean face didn't stay as they were. The lowest of those became MoCl* + 4 Cl*, 1.61 eV below the given state, which may be short-lived.", "On PET-MAD 62 of 64 starts of MoCl5* on the clean face broke up, so it may split as it lands. Its state is only the lowest that stayed whole."]}, "run_times": ["a search for a fragment's layers with the learned potential PET-MAD (89 atoms): 1,412 s on 16 vCPUs (AMD EPYC).", "anneals by molecular dynamics, and relaxations with a learned potential, and not DFT (76 atoms): 113 s on one shared H100.", "relaxations with a learned potential, and not DFT, 2 runs (76 to 82 atoms): 1 to 26 s each on one shared H100.", "rev-vdW-DF2 relaxation of a slab in our DFT code, 10 runs (76 to 82 atoms): 47 to 566 s each on 16 vCPUs (AMD EPYC, Intel Xeon).", "rev-vdW-DF2 single point on a slab in our DFT code, with a search for lower electronic states, 5 runs (76 to 82 atoms): 39 to 694 s each on 16 vCPUs (AMD EPYC, Intel Xeon).", "a search for a fragment's poses with the learned potential PET-MAD (82 atoms): 819 s on 16 vCPUs (Intel Xeon).", "r²SCAN+rVV10 single point on a slab in our DFT code, with a search for lower electronic states, 2 runs (76 to 82 atoms): 149 to 607 s each on 16 vCPUs (AMD EPYC, Intel Xeon).", "optB88-vdW single point on a slab in our DFT code, with a search for lower electronic states, 2 runs (76 to 82 atoms): 47 to 651 s each on 16 vCPUs (AMD EPYC, Intel Xeon).", "RPBE single point on a slab in our DFT code, with a search for lower electronic states, 2 runs (76 to 82 atoms): 33 to 229 s each on 16 vCPUs (AMD EPYC).", "rev-vdW-DF2 force constants of an adsorbate by finite differences in our DFT code (82 atoms): 1,120 s on 16 vCPUs (AMD EPYC)."]}